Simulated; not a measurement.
{"formula": "ZnBeS2", "space_group": "Cm", "property": "relaxed structure and formation energy", "method": {"name": "r²SCAN", "program": "dft", "known_error": "On compounds other than oxides and halides in our tests, it missed measured formation enthalpies by 0.06 eV per atom and volumes by 1.6% on average. Its competing phases and elements may have used any of our builds. Put on one zero, their energies agreed within 0.13 meV per atom in nine of ten, but about one magnetic run in fifty ended in another state."}, "notes": ["A learned potential took the relaxation's first steps, and DFT finished it. No distortion of lower symmetry was looked for, except any that an order of spins or orbitals brings, so the crystal may be unstable against one.", "The hull is built from a list of measured and predicted phases of these elements, in the same method. Most of those were relaxed by a learned potential and then loosely by DFT, which in a few left the potential's cell as it was.", "A label such as Zn1 counts that element's sites, in the structure's order.", "The formation energy is relative to hcp Zn, hcp Be and orthorhombic S₈.", "The gap in r²SCAN is typically 20 to 30% too narrow, by our tests."], "structure": {"cell": {"a": 13.436, "b": 3.61, "c": 6.299, "beta": 117.44}, "sites": [["Zn", "2a", 0, 0, 0], ["Zn", "2a", 0.2419, 0, 0.9095], ["Be", "2a", 0.4931, 0, 0.489], ["Be", "2a", 0.7496, 0, 0.4193], ["S", "2a", 0.049, 0, 0.6937], ["S", "2a", 0.3108, 0, 0.3236], ["S", "2a", 0.569, 0, 0.2543], ["S", "2a", 0.8079, 0, 0.7898]], "relaxed_in": "r²SCAN", "before_relaxation": {"source": "a calculated one from the Alexandria database", "space_group": "Cm", "cell": {"a": 13.5, "b": 3.628, "c": 6.34, "beta": 117.41}, "sites": [["Zn", "2a", 0, 0, 0], ["Zn", "2a", 0.2411, 0, 0.9091], ["Be", "2a", 0.4924, 0, 0.4878], ["Be", "2a", 0.7495, 0, 0.4193], ["S", "2a", 0.0475, 0, 0.6903], ["S", "2a", 0.3105, 0, 0.3245], ["S", "2a", 0.5694, 0, 0.2565], ["S", "2a", 0.8073, 0, 0.7877]]}}, "values": {"formation_energy_eV_per_atom": -1.059, "energy_above_hull_meV_per_atom": 42, "cohesive_energy_eV_per_atom": 3.85, "band_gap_eV": 3.83, "gap_is_direct": false, "least_direct_gap_eV": 3.87, "density_g_per_cm3": 3.39, "volume_Å3_per_atom": 16.95, "magnetic_order": "none", "dimensions_of_bonding": 3, "is_polar": true, "nearest_neighbours_Å": {"Be–S": 2.09, "Zn–S": 2.29}, "neighbours": {"Zn1 and Zn2": "4 S at 2.29 to 2.33 Å [ZnS₄ tetrahedron, angles 101 to 115°]", "Be1 and Be2": "4 S at 2.09 to 2.18 Å [BeS₄ tetrahedron, angles 106 to 117°]", "S1 and S3": "2 Be at 2.14 to 2.15 Å and 2 Zn at 2.31 Å", "S2": "3 Be at 2.18 Å and 1 Zn at 2.33 Å", "S4": "1 Be at 2.09 Å and 3 Zn at 2.29 Å"}, "shortest_distances_of_other_pairs_Å": {"Zn–Zn": 3.55, "Be–Be": 3.58, "Zn–Be": 3.61}, "lowest_mixture_of_other_formulas": [{"formula": "BeS", "space_group": "F-43m", "share_of_atoms": 0.5, "formation_energy_eV_per_atom": -1.222, "structure_is_from": "the Materials Project"}, {"formula": "ZnS", "space_group": "F-43m", "share_of_atoms": 0.5, "formation_energy_eV_per_atom": -0.982, "structure_is_from": "the Materials Project"}], "energy_above_that_mixture_meV_per_atom": 42}, "notes_on_the_results": {"notes": ["Through its 4 S, each Zn shares corners with 5 Zn (Zn–S–Zn 101 to 108°) and 7 Be. Through its 4 S, each Be shares corners with 7 Zn and 5 Be (Be–S–Be 111 to 117°).", "Another structure of this formula, one from the Materials Project in space group R3m, lies 8 meV per atom above the crystal.", "No moments survive from a start with parallel spins.", "The band gap is indirect, from Γ to a point near k = (0.25, 0.5, −0.5). The least direct gap lies at a point near k = (0.22, 0, −0.03). Here k is in the reciprocal axes of the conventional cell."]}, "run_times": {"relaxation_and_ground_state": ["The learned potential PET-MAD, first guess at the structure, which DFT may not use (8 atoms): 11 s on 4 vCPUs (AMD EPYC).", "r²SCAN single point, 2 runs (8 atoms): 10 s (64 k-points, spin-polarised) and 15 s (288 k-points) on 4 vCPUs (AMD EPYC).", "r²SCAN relaxation (8 atoms, 64 k-points, 4 steps): 9 s on 4 vCPUs (AMD EPYC).", "r²SCAN single point with band energies, 3 runs (8 atoms, 64 k-points): from 9 s (bands at 39 k-points) to 18 s (bands at 113 k-points) on 4 vCPUs (AMD EPYC), summing to 36 s.", "Together these used 5.4 vCPU-minutes."]}}